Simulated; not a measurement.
{"subject": "A step of wet etching: the Ge–N bond of Ge(OH)₃–NH₂, attacked in water by HF with H₃O⁺, with 3 further water molecules", "context": "The cluster is a free molecule that stands for one site of the oxidised surface of a nitride of Ge, with no lattice to hold it. The etchant is met in acidified HF. Clusters and etchants are crossed systematically, so this needn't be a workable etch, and one step's rate isn't a film's etch rate.", "cluster_smiles": "[OH][Ge:1]([OH])([OH])[NH2:2]", "etchant_smiles": "[FH:3].[OH3+]", "numbered_atoms": "1 is the centre, 2 leaves it, and 3 or an atom like it attacks. Protons on N, O, S and halogens are free to move, so the names are of the starting forms.", "total_charge": 1, "method": {"search": "A learned potential (OrbMol-v2), with a correction for the solvent that we fitted to DFT, searched at random for the complexes, intermediates and saddles, with protons passing directly or by way of the other molecules. It kept only paths on which the named etchant breaks the named bond, though a water may bind the centre too, and which leave the cluster's other bonds whole. So an attack by another of the molecules, on another bond or on a capping group may be faster. Most of that search ran on a quicker network that we taught to copy the potential, which then refined the lowest. All structures are closed shells, so no path by way of radicals, or of the solid's own electrons and holes, was searched.", "structures_and_vibrations": "B3LYP-D4 in PySCF, in a C-PCM continuum of water with SMD's radii (but at least 2 Å for metals), then converged the lowest candidates, followed each saddle downhill to both its ends by relaxations in short steps, and gave the vibrations, by differences of its forces. Its basis is def2-SVP on H to F, and def2-TZVP on heavier atoms without the main groups' f functions, with diffuse functions on N, chalcogens and halogens. Every structure, vibration and energy here is from DFT or beyond. ", "energies": "Final energies are single points by PySCF, in the def2-TZVPD basis with density fitting, in SMD's continuum of water at 25 °C, with SMD18's radii for Br and I and at least 2 Å for each metal. Elements past Kr have def2's scalar-relativistic core potentials, and there is no other relativity, no spin–orbit coupling and no counterpoise correction. The second continuum is C-PCM, with 1.2 times the van der Waals radii (1.32 Å for H, and at least 2.4 Å for metals) and no surface tensions. The values in a vacuum are on the same structures. There most ions with two or more negative charges don't bind their last electrons, which only the basis holds in. CCSD(T) is a composite estimate of its basis limit in a vacuum, with ωB97M-V's solvation energy added: Hartree–Fock in quadruple zeta, MP2's correlation extrapolated from triple and quadruple zeta (both by PySCF), and Psi4's DLPNO-CCSD(T) less its local MP2 in triple zeta, with its normal cut-offs, but for a tight one on pairs and looser ones on triples. The bases are jun-cc-pV(n+d)Z for H, B to F and Al to Cl, cc-pwCVnZ for the d block, and aug-cc-pwCVnZ less its highest diffuse shell for the heavier p block, with core potentials from Cu on. The d block's outer cores and the heavier p block's d shells are correlated, and other cores are frozen. On 14 small reactions of ours, the local approximation was 0.014 eV (0.6% of their mean size) from canonical CCSD(T) on average, and at most 0.04 eV (3%), and bound every complex a little too weakly.", "charges_and_bond_orders": "Charges, Wiberg's bond orders (both in intrinsic atomic orbitals) and frontier levels are ωB97M-V's in SMD. Atoms are numbered by their lines in that point's own structure, and angles are in degrees.", "free_energies": "A free energy adds to each method's energy the zero-point and thermal terms of a rigid rotor and harmonic oscillator, with Grimme's free-rotor entropy for soft modes, at 1 mol/L. Each state is the lowest arrangement that was found for it, with no symmetry number or entropy of conformers, so values are for one bond. Changes of conformer and of hydrogen bonds, the moves of protons away from an intermediate's centre or within the reactants' and products' complexes, and a metal's uptake of water are all taken to be fast.", "barriers_and_rates": "The barrier is the largest rise in free energy along the path, from the separate reactants, their complex, or any intermediate that is reached before that rise's top. B3LYP-D4, with estimated thermal terms, judges which minima off the path are so reached. But where such a minimum seemed deep enough to raise the barrier, and its way in lay within about 30 kJ/mol of that top, ωB97M-V at 25 °C settles it for all methods. Every method's barrier is along the path that is lowest by ωB97M-V, which needn't be its own lowest. Rates are Eyring's, with no tunnelling or recrossing. The continuum is that of pure water at 25 °C at every temperature, which is a rough stand-in for a hot or concentrated bath, and its own entropy is counted in the energy. Bringing molecules together costs a gas's entropy here, so a barrier from the separate reactants probably grows too fast with temperature, by roughly 15 kJ/mol in 100 K, and these rates give no reliable activation energy."}, "known_errors": "These calculations missed their check against measurements, in every method. On 31 measured rates of molecules in water, ωB97M-V's barriers are 13 kJ/mol (17%) off on average, which is over a hundredfold in rate. It orders 49 of 53 clearly different pairs of molecules' rates rightly, but its differences are about as far off as the measured ones are large. Against 19 etch rates of Si, Ge and their compounds, each taken as one site's barrier, it's 27 kJ/mol (30%) off, and orders only 16 of 21 clear pairs rightly, so it doesn't predict selectivities. Its 22 activation energies are 30 kJ/mol (51%) too low on average. No molecule tested an oxidation, fluoride's attack on Si, or any bond of Si or Ge but Si–O, and nothing tested HfO₂, ZrO₂, a low-k film or any III–V compound but AlN. In our own tests, three new searches in place of the one, with an earlier and less thorough way of following them up, moved 102 barriers by 4 kJ/mol (6%) on average, 13 of them by over 10, and by at most 26. Converging and vibrating the structures again in a triple-zeta basis on every atom moved 21 smaller cases' barriers by 1.2 kJ/mol (1.4%) on average, and by at most 4. The forces leave out the grid's response. Adding it, on a finer grid, moved 34 structures' free energies by 0.3 kJ/mol on average (0.4% of a typical barrier), and by at most 3.", "separate_reactants": {"about": "The zero of every level is the cluster alone at 1 mol/L, and the etchant together with its waters at 1 mol/L, each in the continuum. That leaves out the coming together of HF and H₃O⁺ from a dilute bath, whose free energy is +21 kJ/mol by ωB97M-V at 1 mol/L, from three waters round each.", "cluster": {"centre": "Ge2", "centre's_charge": 1.74, "centre's_neighbours": [{"atoms": "Ge2–N1", "group": "NH₂, which leaves", "length_ang": 1.811, "bond_order": 0.89, "charge": -0.99, "hydrogen_bonds_accepted": 0}, {"atoms": "Ge2–O3", "group": "OH", "length_ang": 1.789, "bond_order": 0.74, "charge": -0.89, "hydrogen_bonds_accepted": 0, "angle_from_the_leaving_atom": 114}, {"atoms": "Ge2–O4", "group": "OH", "length_ang": 1.787, "bond_order": 0.76, "charge": -0.88, "hydrogen_bonds_accepted": 0, "angle_from_the_leaving_atom": 105}, {"atoms": "Ge2–O5", "group": "OH", "length_ang": 1.788, "bond_order": 0.75, "charge": -0.88, "hydrogen_bonds_accepted": 0, "angle_from_the_leaving_atom": 112}], "highest_filled_eV": -10.441, "lowest_empty_eV": 0.581}, "etchant_with_its_waters": {"molecules": "HF + H₃O⁺ + 3 H₂O", "highest_filled_eV": -12.274, "imaginary_modes_counted_as_real_per_cm": ["30i"]}}, "mechanism": "associative: the centre takes a new group, and the bond breaks afterwards", "lowest_path_found": [{"point": "the reactants' complex", "molecules": "GeH₆NO₃⁺ + F⁻ + H₃O⁺ + 3 H₂O", "free_energy_at_25_C_kJ_per_mol": {"ωB97M-V": -13.2, "PBE0-D3(BJ)": -19.2, "r²SCAN-D4": -21.2, "LC-ωPBE-D3(BJ)": -12.4, "ωB97M-V in C-PCM": -5.2}, "energy_without_thermal_terms_by_ωB97M-V_kJ_per_mol": -92.4, "centre": "Ge2", "centre's_charge": 1.79, "centre's_neighbours": [{"atoms": "Ge2–N5", "group": "NH₃, which leaves", "length_ang": 1.934, "bond_order": 0.59, "charge": -0.77, "hydrogen_bonds_accepted": 0}, {"atoms": "Ge2–O1", "group": "OH", "length_ang": 1.747, "bond_order": 0.86, "charge": -0.87, "hydrogen_bonds_accepted": 0, "angle_from_the_leaving_atom": 108}, {"atoms": "Ge2–O3", "group": "OH", "length_ang": 1.763, "bond_order": 0.82, "charge": -0.85, "hydrogen_bonds_accepted": 0, "angle_from_the_leaving_atom": 108}, {"atoms": "Ge2–O4", "group": "OH", "length_ang": 1.764, "bond_order": 0.8, "charge": -0.84, "hydrogen_bonds_accepted": 1, "angle_from_the_leaving_atom": 107}]}, {"point": "saddle 1", "what": "Between the two ends of its descents, Ge2–F6 forms and H16 moves from F6 to O10.", "unstable_mode_per_cm": "99i", "that_mode_mostly_changes": ["Ge2–F6", "F6–H16", "O10–H16"], "free_energy_at_25_C_kJ_per_mol": {"ωB97M-V": -16.3, "PBE0-D3(BJ)": -14.5, "r²SCAN-D4": -23.0, "LC-ωPBE-D3(BJ)": -11.5, "ωB97M-V in C-PCM": -21.6}, "energy_without_thermal_terms_by_ωB97M-V_kJ_per_mol": -85.3, "note": "By ωB97M-V, with the thermal terms, it lies under a neighbouring minimum, and so is no barrier from that side.", "centre": "Ge2", "centre's_charge": 1.76, "centre's_neighbours": [{"atoms": "Ge2–N5", "group": "NH₃, which leaves", "length_ang": 1.958, "bond_order": 0.56, "charge": -0.75, "hydrogen_bonds_accepted": 0}, {"atoms": "Ge2–O1", "group": "OH", "length_ang": 1.755, "bond_order": 0.83, "charge": -0.87, "hydrogen_bonds_accepted": 0, "angle_from_the_leaving_atom": 100}, {"atoms": "Ge2–O3", "group": "OH", "length_ang": 1.767, "bond_order": 0.81, "charge": -0.85, "hydrogen_bonds_accepted": 0, "angle_from_the_leaving_atom": 96}, {"atoms": "Ge2–O4", "group": "OH", "length_ang": 1.764, "bond_order": 0.8, "charge": -0.84, "hydrogen_bonds_accepted": 1, "angle_from_the_leaving_atom": 99}, {"atoms": "Ge2–F6", "group": "F", "length_ang": 2.58, "bond_order": 0.11, "charge": -0.59, "hydrogen_bonds_accepted": 2, "angle_from_the_leaving_atom": 171}], "other_changing_bonds": [{"atoms": "F6–H16", "length_ang": 1.164, "bond_order": 0.39}, {"atoms": "O10–H16", "length_ang": 1.185, "bond_order": 0.44}]}, {"point": "intermediate 1", "what": "an adduct", "molecules": "GeH₆NO₃F + H₃O⁺ + 3 H₂O", "free_energy_at_25_C_kJ_per_mol": {"ωB97M-V": -58.7, "PBE0-D3(BJ)": -56.0, "r²SCAN-D4": -65.6, "LC-ωPBE-D3(BJ)": -54.9, "ωB97M-V in C-PCM": -62.0}, "energy_without_thermal_terms_by_ωB97M-V_kJ_per_mol": -138.9, "centre": "Ge2", "centre's_charge": 1.76, "centre's_neighbours": [{"atoms": "Ge2–N5", "group": "NH₃, which leaves", "length_ang": 2.021, "bond_order": 0.49, "charge": -0.75, "hydrogen_bonds_accepted": 0}, {"atoms": "Ge2–O1", "group": "OH", "length_ang": 1.786, "bond_order": 0.77, "charge": -0.87, "hydrogen_bonds_accepted": 0, "angle_from_the_leaving_atom": 89}, {"atoms": "Ge2–O3", "group": "OH", "length_ang": 1.813, "bond_order": 0.68, "charge": -0.83, "hydrogen_bonds_accepted": 1, "angle_from_the_leaving_atom": 88}, {"atoms": "Ge2–O4", "group": "OH", "length_ang": 1.802, "bond_order": 0.71, "charge": -0.84, "hydrogen_bonds_accepted": 1, "angle_from_the_leaving_atom": 88}, {"atoms": "Ge2–F6", "group": "F", "length_ang": 1.87, "bond_order": 0.48, "charge": -0.6, "hydrogen_bonds_accepted": 1, "angle_from_the_leaving_atom": 178}]}, {"point": "saddle 2", "what": "Between the two ends of its descents, Ge2–N5 breaks.", "unstable_mode_per_cm": "160i", "that_mode_mostly_changes": ["Ge2–N5"], "free_energy_at_25_C_kJ_per_mol": {"ωB97M-V": -5.1, "PBE0-D3(BJ)": -0.8, "r²SCAN-D4": -7.9, "LC-ωPBE-D3(BJ)": 3.4, "ωB97M-V in C-PCM": -4.9}, "energy_without_thermal_terms_by_ωB97M-V_kJ_per_mol": -75.9, "centre": "Ge2", "centre's_charge": 1.84, "centre's_neighbours": [{"atoms": "Ge2–N5", "group": "NH₃, which leaves", "length_ang": 2.925, "bond_order": 0.08, "charge": -0.85, "hydrogen_bonds_accepted": 1}, {"atoms": "Ge2–O1", "group": "OH", "length_ang": 1.773, "bond_order": 0.76, "charge": -0.83, "hydrogen_bonds_accepted": 1, "angle_from_the_leaving_atom": 80}, {"atoms": "Ge2–O3", "group": "OH", "length_ang": 1.765, "bond_order": 0.78, "charge": -0.83, "hydrogen_bonds_accepted": 1, "angle_from_the_leaving_atom": 82}, {"atoms": "Ge2–O4", "group": "OH", "length_ang": 1.761, "bond_order": 0.81, "charge": -0.86, "hydrogen_bonds_accepted": 0, "angle_from_the_leaving_atom": 71}, {"atoms": "Ge2–F6", "group": "F", "length_ang": 1.768, "bond_order": 0.61, "charge": -0.58, "hydrogen_bonds_accepted": 0, "angle_from_the_leaving_atom": 171}]}, {"point": "the products' complex", "molecules": "GeH₃O₃F + NH₄⁺ + 4 H₂O", "free_energy_at_25_C_kJ_per_mol": {"ωB97M-V": -71.1, "PBE0-D3(BJ)": -69.3, "r²SCAN-D4": -71.5, "LC-ωPBE-D3(BJ)": -65.8, "ωB97M-V in C-PCM": -84.3}, "energy_without_thermal_terms_by_ωB97M-V_kJ_per_mol": -144.8, "centre": "Ge2", "centre's_charge": 1.84, "centre's_neighbours": [{"atoms": "Ge2–N5", "group": "NH₄, which leaves", "length_ang": 4.319, "bond_order": 0, "charge": -0.61, "hydrogen_bonds_accepted": 0}, {"atoms": "Ge2–O1", "group": "OH", "length_ang": 1.769, "bond_order": 0.77, "charge": -0.85, "hydrogen_bonds_accepted": 1}, {"atoms": "Ge2–O3", "group": "OH", "length_ang": 1.757, "bond_order": 0.82, "charge": -0.89, "hydrogen_bonds_accepted": 0}, {"atoms": "Ge2–O4", "group": "OH", "length_ang": 1.75, "bond_order": 0.84, "charge": -0.89, "hydrogen_bonds_accepted": 0}, {"atoms": "Ge2–F6", "group": "F", "length_ang": 1.767, "bond_order": 0.61, "charge": -0.58, "hydrogen_bonds_accepted": 0}]}], "barrier": {"at_25_C_kJ_per_mol": {"ωB97M-V": 53.6, "PBE0-D3(BJ)": 55.2, "r²SCAN-D4": 57.7, "LC-ωPBE-D3(BJ)": 58.3, "ωB97M-V in C-PCM": 57.6}, "range_over_the_methods_kJ_per_mol": 4.7, "that_range_as_percent_of_ωB97M-V's_barrier": 9, "by_ωB97M-V_it_runs": "from intermediate 1 to saddle 2", "its_parts_by_ωB97M-V_kJ_per_mol": {"energy_in_a_vacuum": 72.3, "the_continuum": -9.3, "zero_point_energy": -7.8, "thermal_enthalpy": 1.5, "minus_T_times_entropy": -3.1}, "the_same_rise_by_the_structures'_B3LYP-D4_kJ_per_mol": 54.0}, "rates": [{"celsius": 25, "barrier_by_ωB97M-V_kJ_per_mol": 53.6, "log10_of_the_rate_per_second_with_1_mol_per_L_of_etchant_with_its_parts_together": {"ωB97M-V": 3.4, "PBE0-D3(BJ)": 3.1, "r²SCAN-D4": 2.7, "LC-ωPBE-D3(BJ)": 2.6, "ωB97M-V in C-PCM": 2.7}}, {"celsius": 80, "barrier_by_ωB97M-V_kJ_per_mol": 53.1, "log10_of_the_rate_per_second_with_1_mol_per_L_of_etchant_with_its_parts_together": {"ωB97M-V": 5.0, "PBE0-D3(BJ)": 4.8, "r²SCAN-D4": 4.4, "LC-ωPBE-D3(BJ)": 4.3, "ωB97M-V in C-PCM": 4.3}}], "other_minima": [{"point": "intermediate 2", "what": "an adduct", "molecules": "GeH₇NO₃F⁺ + 4 H₂O", "free_energy_at_25_C_kJ_per_mol": {"ωB97M-V": -52.7, "PBE0-D3(BJ)": -45.5, "r²SCAN-D4": -54.1, "LC-ωPBE-D3(BJ)": -45.3, "ωB97M-V in C-PCM": -62.5}, "energy_without_thermal_terms_by_ωB97M-V_kJ_per_mol": -128.6, "centre": "Ge2", "centre's_charge": 1.78, "centre's_neighbours": [{"atoms": "Ge2–N5", "group": "NH₃, which leaves", "length_ang": 2.015, "bond_order": 0.5, "charge": -0.74, "hydrogen_bonds_accepted": 0}, {"atoms": "Ge2–O1", "group": "OH", "length_ang": 1.782, "bond_order": 0.77, "charge": -0.87, "hydrogen_bonds_accepted": 0, "angle_from_the_leaving_atom": 88}, {"atoms": "Ge2–O3", "group": "OH₂", "length_ang": 1.969, "bond_order": 0.46, "charge": -0.7, "hydrogen_bonds_accepted": 0, "angle_from_the_leaving_atom": 173}, {"atoms": "Ge2–O4", "group": "OH", "length_ang": 1.768, "bond_order": 0.8, "charge": -0.89, "hydrogen_bonds_accepted": 0, "angle_from_the_leaving_atom": 90}, {"atoms": "Ge2–F6", "group": "F", "length_ang": 1.783, "bond_order": 0.58, "charge": -0.59, "hydrogen_bonds_accepted": 0, "angle_from_the_leaving_atom": 88}]}], "ways_into_side_wells": [{"from": "the reactants' complex", "to": "intermediate 2", "point": "saddle 3", "what": "Between the two ends of its descents, Ge2–F6 forms, H16 moves from F6 to O8 and H21 moves from O8 to O3.", "unstable_mode_per_cm": "183i", "that_mode_mostly_changes": ["O8–H16", "Ge2–F6", "F6–H16"], "free_energy_at_25_C_kJ_per_mol": {"ωB97M-V": -6.7, "PBE0-D3(BJ)": -3.3, "r²SCAN-D4": -10.9, "LC-ωPBE-D3(BJ)": -1.0, "ωB97M-V in C-PCM": -13.2}, "energy_without_thermal_terms_by_ωB97M-V_kJ_per_mol": -75.9, "centre": "Ge2", "centre's_charge": 1.75, "centre's_neighbours": [{"atoms": "Ge2–N5", "group": "NH₃, which leaves", "length_ang": 1.956, "bond_order": 0.57, "charge": -0.75, "hydrogen_bonds_accepted": 0}, {"atoms": "Ge2–O1", "group": "OH", "length_ang": 1.768, "bond_order": 0.81, "charge": -0.85, "hydrogen_bonds_accepted": 0, "angle_from_the_leaving_atom": 95}, {"atoms": "Ge2–O3", "group": "OH", "length_ang": 1.769, "bond_order": 0.79, "charge": -0.86, "hydrogen_bonds_accepted": 1, "angle_from_the_leaving_atom": 102}, {"atoms": "Ge2–O4", "group": "OH", "length_ang": 1.779, "bond_order": 0.77, "charge": -0.83, "hydrogen_bonds_accepted": 1, "angle_from_the_leaving_atom": 95}, {"atoms": "Ge2–F6", "group": "F", "length_ang": 2.324, "bond_order": 0.19, "charge": -0.57, "hydrogen_bonds_accepted": 1, "angle_from_the_leaving_atom": 172}], "other_changing_bonds": [{"atoms": "F6–H16", "length_ang": 1.151, "bond_order": 0.4}, {"atoms": "O8–H16", "length_ang": 1.2, "bond_order": 0.42}]}], "net_reaction": {"about": "That bond's reaction with the neutral reagent, between separate molecules in the continuum with no explicit water, each at 1 mol/L but for water, which is pure. Against eight measured equilibria, ωB97M-V's net reactions are 28 kJ/mol (109%) too favourable for the four in which HF replaces a borate's OH, and 6 (47%) off on average for the rest. Against the NBS tables (Wagman et al., J. Phys. Chem. Ref. Data 11, Suppl. 2, 1982), ωB97M-V in SMD hydrates a lone HF 14 kJ/mol (43%) too weakly, and a water 4 kJ/mol (16%) too strongly, which by itself makes the side with HF too high.", "smiles": "F + [NH2][Ge]([OH])([OH])[OH] >> N + [OH][Ge]([OH])([OH])[F]", "free_energy_at_25_C_kJ_per_mol": {"ωB97M-V": -44.2, "PBE0-D3(BJ)": -41.6, "r²SCAN-D4": -49.9, "LC-ωPBE-D3(BJ)": -41.8, "CCSD(T)": -39.9, "ωB97M-V in C-PCM": -45.4}, "energy_without_thermal_terms_by_ωB97M-V_kJ_per_mol": -41.5}, "other_saddles_or_held_points": {"about": "These are the structures' own B3LYP-D4 energies, with no thermal terms, above the reactants' complex. None is on the paths above.", "list": [{"between": ["the reactants' complex", "an adduct"], "is_a_saddle": true, "energy_kJ_per_mol": 18.2, "changing_bonds_ang": ["Ge–O 2.95"]}, {"between": ["an adduct", "an adduct"], "is_a_saddle": true, "energy_kJ_per_mol": 38.9, "changing_bonds_ang": ["Ge–F 2.42", "F–H 1.15", "O–H 1.20"]}, {"between": ["the products' complex", "an adduct"], "is_a_saddle": true, "energy_kJ_per_mol": 53.5, "changing_bonds_ang": ["Ge–N 2.82"]}, {"between": ["the products' complex", "intermediate 2"], "is_a_saddle": true, "energy_kJ_per_mol": 61.4, "changing_bonds_ang": ["Ge–N 2.85", "N–H 2.15", "O–H 1.34", "O–H 1.11"]}]}, "starts_in_the_search": 8566, "series": ["M(OH)₃–NH₂, in which what changes is the element M", "Ge(OH)₃–NH₂ with each etchant"], "structures_ang": {"the separate cluster": ["N 1.424 -0.916 0.317", "Ge -0.066 0.058 -0.017", "O 0.230 1.814 -0.179", "O -1.159 -0.282 1.355", "O -0.819 -0.383 -1.578", "H 1.826 -0.744 1.240", "H 2.152 -0.806 -0.391", "H -0.555 2.298 -0.485", "H -1.952 0.279 1.347", "H -1.082 -1.317 -1.610"], "the reactants' complex": ["O 1.228 -2.233 0.756", "Ge 1.329 -0.549 1.211", "O 2.654 -0.475 2.372", "O -0.197 0.111 1.799", "N 1.831 0.477 -0.350", "F 0.085 -0.014 -2.318", "O -1.802 0.991 -1.214", "O -0.492 -2.389 -1.303", "O -0.775 2.547 0.697", "O -2.329 -1.033 0.298", "H 0.602 -2.381 -0.007", "H 2.699 0.372 2.848", "H -0.372 1.037 1.487", "H 2.782 0.230 -0.652", "H 1.823 1.486 -0.153", "H -0.966 0.586 -1.750", "H -1.435 1.663 -0.568", "H -2.125 0.212 -0.628", "H 1.170 0.294 -1.158", "H -0.504 -3.132 -1.925", "H -0.259 -1.579 -1.825", "H -1.405 3.125 1.158", "H -0.022 3.115 0.463", "H -1.830 -1.695 -0.232", "H -1.689 -0.767 0.993"], "saddle 1": ["O -0.197 0.533 1.849", "Ge 0.206 1.399 0.377", "O -0.812 2.790 -0.010", "O 0.974 0.500 -0.931", "N 1.755 2.430 0.986", "F -1.987 0.393 -0.537", "O 1.858 -2.059 -0.332", "O -0.759 0.069 -2.925", "O -0.091 -2.164 1.491", "O -2.339 -1.793 0.244", "H -0.152 -0.456 1.763", "H -1.689 2.485 -0.303", "H 0.387 0.362 -1.730", "H 2.539 1.814 1.238", "H 2.090 3.075 0.259", "H -2.175 -0.693 -0.164", "H 1.644 -1.127 -0.571", "H 1.527 2.992 1.817", "H 2.766 -2.033 0.006", "H -1.474 0.214 -2.270", "H -0.844 0.794 -3.564", "H 0.689 -2.260 0.876", "H 0.026 -2.802 2.212", "H -1.489 -2.058 0.722", "H -2.451 -2.404 -0.504"], "intermediate 1": ["O 3.421 0.513 0.270", "Ge 1.664 0.198 0.199", "O 0.514 1.547 -0.180", "O 0.992 -1.408 0.664", "N 1.525 0.734 2.142", "F 1.734 -0.290 -1.605", "O -1.946 0.938 0.501", "O -0.590 -0.929 -2.904", "O -2.793 0.113 -1.740", "O -1.479 -1.190 1.840", "H 3.843 0.329 -0.585", "H -1.011 1.254 0.278", "H 0.939 -2.005 -0.100", "H 1.831 1.702 2.287", "H 2.107 0.136 2.737", "H 0.252 -0.682 -2.465", "H 0.560 0.661 2.484", "H -2.337 0.594 -0.403", "H -1.813 0.107 1.097", "H -0.480 -0.666 -3.830", "H 0.450 1.690 -1.140", "H -3.432 -0.611 -1.653", "H -1.998 -0.283 -2.191", "H -1.380 -1.072 2.798", "H -0.571 -1.379 1.497"], "saddle 2": ["O 1.026 1.643 -1.761", "Ge -0.407 1.999 -0.780", "O -1.389 0.534 -0.714", "O -0.232 2.977 0.675", "N 1.190 0.540 1.189", "F -1.362 3.087 -1.796", "O -0.470 -2.564 1.143", "O -0.252 -1.765 -1.269", "O -2.006 -0.330 1.752", "O 2.087 -0.898 -1.774", "H 1.643 2.392 -1.820", "H -1.670 0.294 0.214", "H 0.302 2.408 1.271", "H 1.005 -0.346 0.716", "H 2.187 0.731 1.069", "H 1.832 0.055 -1.812", "H -0.970 -3.388 1.255", "H -1.056 -1.847 1.486", "H 1.042 0.368 2.186", "H -0.293 -2.173 -0.320", "H -0.729 -0.879 -1.174", "H -1.664 0.239 2.461", "H -2.949 -0.447 1.951", "H 2.408 -1.119 -2.662", "H 0.727 -1.512 -1.484"], "the products' complex": ["O -0.135 0.993 -1.399", "Ge 0.151 -0.642 -2.013", "O -0.491 -1.937 -1.014", "O 1.838 -0.874 -2.419", "N 0.210 -0.584 2.306", "F -0.652 -0.754 -3.582", "O -2.184 -0.940 0.840", "O 3.343 -0.459 -0.233", "O -2.671 1.400 -0.498", "O 1.531 1.360 0.754", "H -1.070 1.152 -1.103", "H -0.722 -0.722 1.855", "H 2.438 -0.744 -1.629", "H 0.752 -1.452 2.237", "H 0.722 0.185 1.813", "H -1.161 -1.619 -0.350", "H -2.970 -1.427 1.130", "H -3.364 1.414 -1.179", "H 0.088 -0.344 3.295", "H 4.206 -0.068 -0.436", "H 2.818 0.267 0.182", "H -2.506 -0.101 0.431", "H -2.797 2.218 0.011", "H 1.703 2.275 1.023", "H 0.925 1.403 -0.024"], "intermediate 2": ["O -0.531 2.563 1.306", "Ge -0.970 0.835 1.296", "O -0.757 0.762 -0.660", "O 0.163 -0.469 1.671", "N -1.427 1.003 3.251", "F -2.665 0.367 1.002", "O 1.516 1.558 -1.531", "O -1.313 -1.573 -1.820", "O 0.985 -2.094 -0.381", "O 3.066 -0.646 -1.409", "H -0.295 2.903 0.428", "H -1.010 -0.097 -1.105", "H 0.471 -1.001 0.895", "H -2.151 1.711 3.412", "H -1.772 0.116 3.632", "H -2.146 -1.994 -1.549", "H 0.155 1.057 -1.029", "H 1.462 1.887 -2.442", "H -0.605 1.274 3.802", "H -1.326 -1.574 -2.791", "H 0.190 -2.084 -0.961", "H 1.105 -3.016 -0.107", "H 2.367 -1.264 -1.085", "H 2.139 0.781 -1.561", "H 3.350 -1.006 -2.263"], "saddle 3": ["O 2.604 -0.696 -1.272", "Ge 1.020 -0.483 -0.513", "O 0.128 0.940 -1.070", "O 0.129 -1.856 0.183", "N 1.739 0.145 1.194", "F 0.336 -1.511 -2.482", "O -2.232 1.218 0.081", "O -0.469 0.372 -3.613", "O -0.160 0.885 3.238", "O -1.906 -0.807 1.875", "H 2.515 -1.094 -2.153", "H -0.774 1.043 -0.630", "H -0.276 -2.393 -0.520", "H 1.007 0.416 1.885", "H 2.340 0.965 1.050", "H -0.063 -0.653 -3.139", "H 2.319 -0.580 1.633", "H -2.956 1.030 -0.536", "H -2.238 0.468 0.732", "H 0.129 0.682 -4.316", "H -0.307 0.946 -2.819", "H -0.441 1.814 3.239", "H 0.156 0.715 4.140", "H -1.350 -0.267 2.479", "H -1.251 -1.298 1.336"]}, "run_times": ["search by a learned potential (OrbMol-v2) plus a model of solvation (25 atoms): 604 s on 32 vCPUs (AMD EPYC).", "convergence of saddles, with the descents to their ends, by B3LYP-D4 in C-PCM water, in PySCF, 7 runs (25 atoms): 476 to 666 s each on 8 vCPUs (AMD EPYC).", "relaxation of the lowest candidates by B3LYP-D4 in C-PCM water, in PySCF, 5 runs (25 atoms): 221 to 418 s each on 8 vCPUs (AMD EPYC, Intel Xeon).", "vibrations by B3LYP-D4 in C-PCM water, in PySCF, 7 runs (25 atoms): 616 to 1,184 s each on 16 vCPUs (AMD EPYC).", "def2-TZVPD single points in PySCF, in four functionals in SMD water, and in ωB97M-V also in C-PCM and a vacuum, 15 runs (2 to 25 atoms): 11 to 947 s each on 4 vCPUs (AMD EPYC, Intel Xeon).", "search by a learned potential (OrbMol-v2) plus a model of solvation, 4 runs (2 to 10 atoms): 11 to 231 s each on 4 vCPUs (AMD EPYC).", "relaxation of the lowest candidates by B3LYP-D4 in C-PCM water, in PySCF, 9 runs (2 to 15 atoms): 12 to 165 s each on 4 vCPUs (AMD EPYC, Intel Xeon).", "vibrations by B3LYP-D4 in C-PCM water, in PySCF, 5 runs (2 to 15 atoms): 7 to 311 s each on 4 vCPUs (AMD EPYC).", "search by a learned potential (OrbMol-v2) plus a model of solvation, 2 runs (15 atoms): 225 to 392 s each on 16 vCPUs (AMD EPYC, Intel Xeon)."]}